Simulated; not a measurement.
{"formula": "C16H18Cs2N4O12V2", "space_group": "P-1", "property": "refractive index and optical absorption", "method": {"name": "r²SCAN+rVV10 by independent particles, moved to HSE06's gap, without excitons, local fields, phonons or spin–orbit coupling", "program": "dft", "known_error": "In our tests on 54 crystals with direct gaps over 1.2 eV, it missed the refractive index measured below the gap by 3% on average, while Abbe numbers were about a quarter too high, and absorption near the edge was often only half the measured."}, "notes": ["Local fields would lower the index and the absorption most for light polarised perpendicular to its layers. In our tests on four layered semiconductors, that index less the one within the layers was 0.2 to 0.6 too high, so a large birefringence may be half the real one, and a small one many times too small or of the wrong sign.", "The onsets share the error of HSE06's gap. In our tests on 25 oxides of early transition metals to which it gave 2 to 4 eV, HSE06 missed the measured gap, mostly an edge of absorption, by 0.4 eV on average, and was usually too wide.", "Coordinates of k are in the reciprocal axes of the conventional cell.", "The remaining notes are on the crystal's structure and ground state.", "The gap in r²SCAN+rVV10 is typically 20 to 30% too narrow, by our tests."], "values": {"refractive_index_at_long_wavelengths": 1.93, "electronic_permittivity": 3.73, "refractive_index_at_589_nm": 2.11, "refractive_index_at_589_nm_by_polarisation": {"at 45° from b": 1.7, "at 36° from c": 1.95, "at 29° from a": 2.59}, "birefringence_at_long_wavelengths": 0.567, "birefringence_at_589_nm": 0.893, "abbe_number": null, "onset_of_direct_absorption_at_1_per_μm_eV": 2.64, "onset_above_band_gap_eV": 0.18, "onset_of_direct_absorption_at_10_per_μm_eV": 2.66, "direct_absorption_at_589_nm_per_μm": 0, "efficiency_of_an_ideal_solar_cell_0.5_μm_thick_by_direct_absorption_percent": 9.1}, "structure": {"cell": {"a": 7.274, "b": 9.135, "c": 10.019, "alpha": 65.08, "beta": 82.89, "gamma": 76.58}, "sites": [["Cs", "2i", 0.1939, 0.2226, 0.4532], ["V", "2i", 0.2865, 0.7496, 0.7323], ["C", "2i", 0.071, 0.5525, 0.965], ["C", "2i", 0.1818, 0.098, 0.0117], ["C", "2i", 0.1894, 0.9941, 0.1616], ["C", "2i", 0.3146, 0.1957, 0.9489], ["C", "2i", 0.3272, 0.9892, 0.2481], ["C", "2i", 0.4125, 0.7016, 0.0353], ["C", "2i", 0.4529, 0.1964, 0.0348], ["C", "2i", 0.4582, 0.0926, 0.1874], ["O", "2i", 0.0455, 0.6284, 0.3076], ["O", "2i", 0.089, 0.6164, 0.8233], ["O", "2i", 0.155, 0.8706, 0.5922], ["O", "2i", 0.2661, 0.4882, 0.5531], ["O", "2i", 0.4148, 0.9112, 0.7267], ["O", "2i", 0.451, 0.6219, 0.6867], ["N", "2i", 0.1708, 0.5768, 0.0509], ["N", "2i", 0.2922, 0.6777, 0.9643], ["H", "2i", 0.0698, 0.4171, 0.6552], ["H", "2i", 0.0866, 0.6047, 0.2201], ["H", "2i", 0.0736, 0.1029, 0.9442], ["H", "2i", 0.0888, 0.9136, 0.2121], ["H", "2i", 0.2189, 0.5588, 0.4545], ["H", "2i", 0.313, 0.2755, 0.8323], ["H", "2i", 0.3425, 0.5452, 0.581], ["H", "2i", 0.3322, 0.9082, 0.3645], ["H", "2i", 0.4128, 0.6362, 0.1548]], "relaxed_in": "r²SCAN+rVV10", "starting_structure": "a measured one from the Crystallography Open Database"}, "ground_state": {"method": "r²SCAN+rVV10", "program": "dft", "energy_above_hull_meV_per_atom": 184, "magnetic_order": "none"}, "notes_on_the_results": {"notes": ["Every transition is moved up by 0.67 eV, which makes the least direct gap 2.64 eV, as in HSE06. The band gap in HSE06 is 2.46 eV, and without phonons nothing is absorbed between the two.", "The transition across r²SCAN+rVV10's least direct gap, at a point near k = (0.11, 0.4, 0.47), is weak: its Kane energy 2|p|²/m is 0.75 eV, as a mean over polarisations. The first transition at that point whose mean Kane energy is 1 eV or more lies 0.21 eV higher. But absorption is strong just above that gap, so the transition across the least direct gap doesn't describe the edge.", "Some polarisation reaches 1 per μm at 2.64 eV, and at 3.05 eV all of them do, a spread of 0.41 eV. The first polarisation lies at 29° from a and the last at 46° from b, 87° apart.", "Up to 10 eV, the mean ε₂, smoothed, has 5 peaks, of which the lowest in energy and the most prominent are 3.7 at 2.9 eV, 2.4 at 4.1 eV, 2.9 at 5.6 eV and 2.3 at 6.8 eV.", "The mean index rises by 0.3683 from 656 to 486 nm, for an Abbe number of 3.0, which doesn't count, since the crystal absorbs at or near those wavelengths.", "Sunlight (AM1.5G) offers 6.8 mA/cm² above the band gap of 2.46 eV, of which a film 500 nm thick on a mirror, with no reflection at its front, absorbs 4.6 by direct transitions. With only the radiative loss of a perfect absorber with that gap, a film's efficiency would be 9.1%."]}, "run_times": {"this_property": ["HSE06 single point with band energies (54 atoms, 24 k-points, bands at 7 k-points): 81 s on 32 vCPUs (AMD EPYC).", "r²SCAN+rVV10 single point with independent-particle optics, 2 runs (54 atoms, 36 k-points): 35 s (1 k-point for the optics, 82 empty bands) and 16 min (147 empty bands) on 16 vCPUs (AMD EPYC).", "Together these used 5.0 vCPU-hours."]}}